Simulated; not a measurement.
{"material": "amorphous SiO₂/largely crystalline HfO₂ with an oxide layer of 75% In and 25% Sr", "family": "dipole layers between amorphous silica and largely crystalline hafnia", "design": {"dopant": "In", "codopant": "Sr", "share": 25}, "added_cations_1e14_per_cm2": {"In": 5.44, "Sr": 1.81}, "method": "Learned potentials made this structure. NEP89 quenched the two films, and PET-MAD relaxed them, and then, with every mass set to 25 u, melted the middle of the stack at 5000 K, held it at 3200 K for 4.5 ps, cooled it to 1400 K in 9 ps and then to 100 K, and relaxed it. r²SCAN at 500 eV (PAW, Γ point, dipole correction) then relaxed it for up to 12 steps, towards 0.12 eV/Å. Atoms tagged 0 stayed where the potentials put them, and those tagged 2 moved as one body. The undoped stacks' and crystalline oxides' values were calculated beforehand in the DFT code, with the same PAW files. A threshold shift is the vacuum step of a blank, which is the same stack with a layer of HfO₂, less this stack's.", "check_against_measurements": "This method missed its check: for six elements, differences between mean shifts were 0.32 V off, where 0.25 was allowed and predicting no change gives 0.44. That supports a large change's direction, and not its size. The other quantities are unchecked. No measured shift was compared for In. Measured with Sr alone, in other stacks: the most negative of five caps of unknown dose (Kirsch et al., Applied Physics Letters, 2008), whose shifts were 0.25 to 0.6 V in size (Sivasubramani et al., VLSI Symposium 2007).", "limits": "There is no silicon channel, gate metal or fixed charge, and the layer was put at the interface by hand. The potentials have no explicit long-range electrostatics. PET-MAD's energies favour large dipoles more than r²SCAN's do, so it probably exaggerates differences between layers. The slab's free faces can set its gap. The melt's height is fixed by an assumed volume for each oxide, which the added thickness mostly repeats.", "note": "This is one small glass. Its step scatters from glass to glass by 0.6 to 1.2 V, depending on the layer, so only the mean of many is a prediction. A state's shares are as the DFT code divides it among the atoms, and another division would give other shares.", "zero_of_the_shifts": "The blank only adds HfO₂ to HfO₂, which should shift nothing, yet its vacuum step lies 0.26 ± 0.05 V from that of the stack with no layer, for an unknown cause. So the zero of these shifts is unsure by about that much, and those from the blank were mostly more negative than the measured ones.", "threshold_shift_of_all_cells_V": {"mean": -0.549, "standard_error": 0.076, "cells": 127, "mean_from_the_stack_with_no_layer": -0.278}, "r2SCAN": {"vacuum_step_hafnia_less_silica_eV": -0.509, "slab_gap_eV": 2.983, "highest_filled_state_shares": {"O": 0.95, "Si": 0.0, "Hf": 0.05, "Sr": 0.0, "In": 0.0}, "lowest_empty_state_shares": {"O": 0.56, "Si": 0.03, "Hf": 0.07, "Sr": 0.03, "In": 0.3}, "threshold_shift_V": -0.842, "largest_force_left_eV_per_angstrom": 0.079, "dopants": {"In": {"effective_coordination_number": 4.56, "oxygen_bond_angstrom": 2.093, "share_of_its_oxygens_on_Si": 0.42, "share_of_its_oxygens_on_Hf": 0.65}, "Sr": {"effective_coordination_number": 4.73, "oxygen_bond_angstrom": 2.495, "share_of_its_oxygens_on_Si": 0.55, "share_of_its_oxygens_on_Hf": 0.55}}, "Si_O_Si_bridges": 42, "oxygens_on_one_Si": 12, "O_O_bonds": 0}, "structure_from_the_learned_potentials": {"cell_angstrom": [10.5, 10.5, 29.0], "elements": "O O O O Si O O Si O Si O Si O O O O O Si Si O O Si Si Si O Si O O O Si O O O Si Si O O O Si O Si O O Si O Si O O Si O O O O O Si O O O O O O Si O Si Si O O O Si O O Si O O Hf O O O O O Hf O Hf Hf O O O Hf Hf O Hf Hf O O Hf Hf O O O O O O O O O Hf O O Hf Hf O O O O O O O Hf O O O Hf Hf Hf O Hf Hf O O O Hf O O O Hf O O O Hf O Hf O Hf O O O O Sr O O In In In O O In In O Sr O O O In", "tags": "1110101011001110101010100111111101010000011100000000000110011100111100011122121222121121222221111111221212212122121121211121112222122112211121221111111111111111111", "positions_angstrom": [[1.82, 6.749, 9.701], [7.963, 8.299, 9.811], [10.226, 3.773, 14.663], [5.884, 2.443, 5.574], [10.172, 5.041, 13.507], [0.564, 1.267, 5.489], [6.863, 1.618, 11.946], [8.22, 1.629, 8.374], [8.781, 5.928, 9.458], [3.095, 5.879, 10.199], [4.979, 0.571, 7.339], [3.121, 4.092, 7.757], [7.2, 9.089, 12.225], [9.693, 8.076, 11.935], [7.62, 6.556, 11.682], [8.508, 2.124, 5.334], [8.941, 5.955, 14.025], [9.2, 8.319, 5.951], [1.674, 8.287, 9.093], [8.0, 7.351, 5.345], [5.382, 0.787, 9.953], [5.835, 0.018, 8.592], [7.678, 6.15, 15.028], [1.862, 1.843, 8.851], [3.276, 1.653, 5.705], [4.382, 8.016, 9.001], [8.439, 1.905, 9.917], [3.543, 4.943, 9.013], [9.875, 5.004, 11.883], [0.641, 8.832, 11.821], [7.622, 4.039, 11.073], [0.742, 9.049, 10.169], [7.012, 6.582, 7.622], [8.524, 5.384, 10.991], [3.934, 6.487, 6.244], [3.14, 8.996, 9.284], [9.583, 1.3, 7.571], [5.411, 6.386, 5.549], [4.66, 1.943, 6.524], [0.157, 7.94, 5.302], [6.974, 6.236, 6.021], [9.246, 2.292, 12.423], [2.964, 2.353, 9.974], [8.09, 2.519, 11.357], [1.915, 0.639, 7.76], [9.534, 1.0, 5.967], [1.792, 3.168, 7.889], [2.84, 7.321, 5.384], [8.152, 7.243, 8.582], [7.395, 0.229, 8.186], [2.162, 9.77, 5.499], [4.149, 7.168, 7.685], [7.429, 4.682, 5.703], [3.195, 5.057, 6.469], [1.643, 8.293, 5.882], [4.592, 2.684, 11.799], [4.364, 6.981, 10.316], [9.048, 9.944, 5.7], [7.467, 2.858, 7.616], [8.355, 6.603, 16.424], [3.015, 4.835, 11.425], [5.31, 1.271, 11.5], [4.41, 3.12, 7.613], [1.981, 0.748, 6.114], [3.089, 3.161, 11.415], [0.588, 1.534, 9.748], [5.671, 8.931, 8.851], [1.999, 2.679, 12.479], [7.337, 3.072, 6.008], [9.196, 7.953, 7.554], [1.437, 8.235, 7.478], [8.155, 8.087, 11.433], [7.457, 8.648, 20.12], [2.411, 8.908, 17.814], [2.148, 0.541, 23.27], [0.395, 6.94, 23.694], [1.44, 1.124, 16.958], [2.151, 9.788, 21.686], [1.652, 3.646, 17.653], [5.648, 9.795, 21.682], [9.147, 0.543, 23.268], [5.648, 7.268, 21.883], [8.901, 4.833, 19.458], [5.648, 0.545, 23.267], [7.384, 3.197, 20.009], [9.104, 1.395, 16.764], [5.648, 2.018, 21.877], [6.896, 0.655, 16.698], [7.399, 8.382, 22.166], [7.398, 4.5, 23.639], [5.648, 5.795, 23.271], [0.399, 3.128, 22.168], [3.899, 4.499, 23.643], [0.38, 3.481, 19.929], [1.653, 4.359, 15.714], [5.615, 2.725, 19.227], [3.853, 8.087, 14.798], [9.191, 3.769, 17.748], [9.622, 8.98, 17.669], [4.677, 0.826, 19.034], [0.398, 4.498, 23.639], [9.148, 7.263, 21.873], [4.099, 8.401, 20.059], [7.401, 6.942, 23.693], [7.238, 5.908, 19.237], [7.399, 3.132, 22.165], [2.148, 7.261, 21.88], [7.295, 1.636, 14.889], [3.897, 8.38, 22.17], [9.195, 9.659, 19.482], [7.398, 9.75, 23.641], [0.396, 9.747, 23.637], [10.16, 0.848, 19.434], [2.148, 2.011, 21.878], [1.436, 6.146, 16.393], [3.023, 6.137, 19.205], [3.896, 6.941, 23.698], [0.044, 2.175, 18.115], [9.149, 2.014, 21.879], [0.38, 8.524, 20.073], [7.335, 0.217, 18.639], [5.392, 6.416, 18.828], [3.897, 3.131, 22.168], [2.224, 4.318, 19.488], [10.284, 6.14, 18.782], [10.132, 7.208, 17.006], [2.148, 5.791, 23.272], [5.647, 4.546, 21.684], [3.897, 1.691, 23.694], [3.899, 9.749, 23.643], [2.211, 7.976, 19.453], [7.397, 1.692, 23.692], [9.146, 9.791, 21.683], [0.262, 8.182, 15.312], [5.791, 9.675, 19.561], [9.149, 4.54, 21.682], [0.398, 1.689, 23.697], [5.21, 6.356, 16.818], [5.454, 8.232, 15.969], [0.457, 10.221, 12.664], [9.148, 5.794, 23.266], [3.71, 3.132, 20.055], [0.399, 8.377, 22.165], [2.15, 4.54, 21.687], [7.074, 4.612, 15.259], [7.091, 9.526, 15.416], [1.923, 8.042, 12.432], [10.459, 10.426, 15.378], [6.481, 7.1, 14.527], [5.011, 4.448, 18.41], [0.507, 1.541, 11.731], [6.898, 0.112, 13.585], [5.247, 4.293, 16.288], [4.972, 0.1, 12.565], [1.196, 5.497, 13.825], [8.49, 3.167, 15.774], [3.232, 0.281, 17.488], [4.963, 10.344, 16.429], [4.786, 8.131, 12.534], [5.707, 8.345, 18.055], [6.114, 2.49, 17.211], [3.497, 4.064, 15.334], [1.924, 7.4, 14.483]]}, "structure_after_r2SCAN": {"cell_angstrom": [10.5, 10.5, 29.0], "elements": "O O O O Si O O Si O Si O Si O O O O O Si Si O O Si Si Si O Si O O O Si O O O Si Si O O O Si O Si O O Si O Si O O Si O O O O O Si O O O O O O Si O Si Si O O O Si O O Si O O Hf O O O O O Hf O Hf Hf O O O Hf Hf O Hf Hf O O Hf Hf O O O O O O O O O Hf O O Hf Hf O O O O O O O Hf O O O Hf Hf Hf O Hf Hf O O O Hf O O O Hf O O O Hf O Hf O Hf O O O O Sr O O In In In O O In In O Sr O O O In", "tags": "1110101011001110101010100111111101010000011100000000000110011100111100011122121222121121222221111111221212212122121121211121112222122112211121221111111111111111111", "positions_angstrom": [[1.771, 6.768, 9.696], [7.927, 8.33, 9.761], [10.01, 3.99, 14.593], [5.884, 2.443, 5.574], [9.978, 5.243, 13.452], [0.564, 1.267, 5.489], [6.79, 1.65, 11.872], [8.22, 1.629, 8.374], [8.764, 5.937, 9.43], [3.042, 5.891, 10.188], [4.979, 0.571, 7.339], [3.121, 4.092, 7.757], [7.131, 9.165, 12.149], [9.604, 8.082, 11.868], [7.483, 6.602, 11.586], [8.508, 2.124, 5.334], [8.722, 6.152, 13.916], [9.2, 8.319, 5.951], [1.629, 8.304, 9.09], [8.0, 7.351, 5.345], [5.345, 0.844, 9.901], [5.835, 0.018, 8.592], [7.416, 6.364, 14.866], [1.862, 1.843, 8.851], [3.276, 1.653, 5.705], [4.343, 8.024, 9.001], [8.441, 1.933, 9.912], [3.508, 4.945, 9.017], [9.738, 5.074, 11.841], [0.513, 8.904, 11.75], [7.522, 4.067, 11.012], [0.651, 9.089, 10.097], [7.012, 6.582, 7.622], [8.404, 5.422, 10.942], [3.934, 6.487, 6.244], [3.099, 9.002, 9.297], [9.583, 1.3, 7.571], [5.411, 6.386, 5.549], [4.66, 1.943, 6.524], [0.157, 7.94, 5.302], [6.974, 6.236, 6.021], [9.148, 2.355, 12.423], [2.948, 2.345, 9.985], [8.016, 2.562, 11.328], [1.915, 0.639, 7.76], [9.534, 1.0, 5.967], [1.792, 3.168, 7.889], [2.84, 7.321, 5.384], [8.152, 7.243, 8.582], [7.395, 0.229, 8.186], [2.162, 9.77, 5.499], [4.149, 7.168, 7.685], [7.429, 4.682, 5.703], [3.195, 5.057, 6.469], [1.643, 8.293, 5.882], [4.551, 2.755, 11.784], [4.313, 6.984, 10.306], [9.048, 9.944, 5.7], [7.467, 2.858, 7.616], [8.046, 6.842, 16.273], [2.925, 4.852, 11.409], [5.232, 1.33, 11.441], [4.41, 3.12, 7.613], [1.981, 0.748, 6.114], [3.033, 3.187, 11.418], [0.566, 1.562, 9.72], [5.628, 8.946, 8.873], [1.94, 2.695, 12.468], [7.337, 3.072, 6.008], [9.196, 7.953, 7.554], [1.437, 8.235, 7.478], [8.063, 8.127, 11.385], [7.066, 8.932, 19.934], [2.024, 9.164, 17.612], [1.751, 0.855, 23.082], [-0.001, 7.254, 23.507], [1.12, 1.387, 16.788], [1.755, 10.102, 21.498], [1.344, 3.889, 17.524], [5.252, 10.109, 21.495], [8.75, 0.856, 23.08], [5.252, 7.582, 21.696], [8.581, 5.078, 19.284], [5.251, 0.859, 23.079], [7.012, 3.481, 19.822], [8.778, 1.628, 16.654], [5.251, 2.332, 21.689], [6.585, 0.926, 16.562], [7.003, 8.696, 21.978], [7.002, 4.814, 23.452], [5.251, 6.108, 23.084], [0.003, 3.442, 21.98], [3.503, 4.813, 23.455], [-0.006, 3.765, 19.755], [1.401, 4.613, 15.624], [5.24, 2.993, 19.069], [3.626, 8.303, 14.712], [8.872, 4.026, 17.571], [9.247, 9.23, 17.489], [4.307, 1.111, 18.83], [0.002, 4.812, 23.452], [8.752, 7.577, 21.686], [3.662, 8.792, 19.894], [7.005, 7.256, 23.506], [6.925, 6.165, 19.066], [7.002, 3.446, 21.978], [1.752, 7.574, 21.692], [7.046, 1.822, 14.726], [3.5, 8.694, 21.982], [8.822, 9.943, 19.304], [7.002, 10.064, 23.454], [0.0, 10.061, 23.449], [9.84, 1.104, 19.271], [1.752, 2.325, 21.691], [1.179, 6.411, 16.31], [2.715, 6.429, 19.07], [3.5, 7.254, 23.51], [-0.27, 2.432, 17.965], [8.753, 2.328, 21.691], [-0.007, 8.812, 19.884], [6.973, 0.502, 18.5], [5.077, 6.628, 18.682], [3.501, 3.445, 21.98], [1.854, 4.636, 19.337], [9.999, 6.39, 18.634], [9.813, 7.466, 16.862], [1.751, 6.105, 23.084], [5.251, 4.86, 21.497], [3.501, 2.005, 23.506], [3.503, 10.063, 23.456], [1.834, 8.255, 19.272], [7.0, 2.006, 23.504], [8.749, 10.105, 21.496], [-0.049, 8.389, 15.164], [5.399, 9.946, 19.399], [8.752, 4.854, 21.494], [0.002, 2.003, 23.51], [5.005, 6.572, 16.661], [5.22, 8.458, 15.869], [0.264, 10.293, 12.565], [8.751, 6.108, 23.078], [3.331, 3.437, 19.876], [0.002, 8.691, 21.978], [1.754, 4.854, 21.499], [6.814, 4.829, 15.068], [6.878, 9.716, 15.373], [1.814, 8.175, 12.375], [10.114, 10.637, 15.282], [6.231, 7.324, 14.351], [4.663, 4.698, 18.226], [0.408, 1.628, 11.695], [6.785, 0.174, 13.506], [4.994, 4.537, 16.109], [4.859, 0.16, 12.485], [0.981, 5.739, 13.752], [8.215, 3.378, 15.606], [2.907, 0.516, 17.285], [4.676, 10.571, 16.271], [4.625, 8.2, 12.493], [5.305, 8.569, 17.938], [5.801, 2.751, 17.044], [3.227, 4.32, 15.192], [1.692, 7.644, 14.46]]}, "run_times": ["melt and quench of 2 cells with the learned potential PET-MAD, 64 runs (163 atoms): 2,027 to 4,912 s each on 4 vCPUs (AMD EPYC, Intel Xeon).", "r²SCAN relaxation, 127 runs (163 atoms): 136 to 1,043 s each on 16 vCPUs (AMD EPYC, Intel Xeon).", "HSE06 single point, 4 runs (163 atoms): 420 to 833 s each on 16 vCPUs (AMD EPYC, Intel Xeon)."]}